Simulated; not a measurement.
{"formula": "FeAl2SnO6", "space_group": "P1", "property": "infrared spectrum", "method": {"name": "r²SCAN+U (U = 2.5 eV on Fe), from the harmonic vibrations at Γ and the Born charges, with those charges from Berry phases, and with the electronic permittivity in HSE06", "program": "dft", "known_error": "In our tests of r²SCAN on 200 measured infrared and Raman lines of 41 crystals, half of the frequencies were within 1.6% and nine in ten within 7%, soft ones worst, but no intensity was compared with a measurement; none of those tests was on a magnet."}, "notes": ["In our tests HSE06's electronic permittivity was 5% below the measured one in MnO, and 7 to 25% below PBEsol+U's in four oxides.", "By symmetry, the optical modes are 27A, seen in both Raman and infrared spectra.", "Only a few kinds of bond are examined in naming a mode's motion, so it may also stretch others.", "The lines are at their harmonic, transverse frequencies. Stability away from Γ wasn't calculated. Intensities are areas, averaged over directions and for a mole of the formula as it's written. A relative one has the largest as 100. Only the main shares of the kinetic energy are given.", "The values leave out spin–orbit coupling.", "The remaining notes are on the crystal's structure and ground state.", "In our tests on oxides, the gap in r²SCAN with a U missed measured ones by 0.5 eV on average, and was about as often too wide as too narrow.", "r²SCAN+U can choose the wrong magnetic order, or give one to a crystal that really has none."], "caution": "Some of these results are doubtful; see the notes after them.", "values": {"infrared_active_lines": 27, "strongest_line_cm-1": 369, "its_intensity_km_per_mol": 961, "total_intensity_km_per_mol": 7749, "highest_polar_longitudinal_frequency_cm-1": 778, "lines": [{"frequency_cm-1": 178, "symmetry": "A", "relative_intensity": 2, "raman_active": true, "kinetic_energy": "Fe 63%, Sn 25%"}, {"frequency_cm-1": 217, "symmetry": "A", "relative_intensity": 6, "raman_active": true, "kinetic_energy": "Fe 66%, Sn 26%"}, {"frequency_cm-1": 226, "symmetry": "A", "relative_intensity": 0, "raman_active": true, "kinetic_energy": "Fe 62%, Sn 28%"}, {"frequency_cm-1": 250, "symmetry": "A", "relative_intensity": 42, "raman_active": true, "kinetic_energy": "O 38%, Sn 26%, Al 21%"}, {"frequency_cm-1": 277, "symmetry": "A", "relative_intensity": 39, "raman_active": true, "kinetic_energy": "O 66%"}, {"frequency_cm-1": 293, "symmetry": "A", "relative_intensity": 15, "raman_active": true, "kinetic_energy": "O 77%"}, {"frequency_cm-1": 306, "symmetry": "A", "relative_intensity": 7, "raman_active": true, "kinetic_energy": "O 41%, Al 30%, Sn 19%"}, {"frequency_cm-1": 319, "symmetry": "A", "relative_intensity": 3, "raman_active": true, "kinetic_energy": "O 72%"}, {"frequency_cm-1": 332, "symmetry": "A", "relative_intensity": 3, "raman_active": true, "kinetic_energy": "O 64%, Al 28%", "motion": "stretches Al–O"}, {"frequency_cm-1": 355, "symmetry": "A", "relative_intensity": 18, "raman_active": true, "kinetic_energy": "O 59%, Al 37%", "motion": "stretches Al–O"}, {"frequency_cm-1": 369, "symmetry": "A", "relative_intensity": 100, "raman_active": true, "kinetic_energy": "Al 55%, O 43%", "motion": "stretches Al–O"}, {"frequency_cm-1": 399, "symmetry": "A", "relative_intensity": 49, "raman_active": true, "kinetic_energy": "O 62%, Al 34%"}, {"frequency_cm-1": 409, "symmetry": "A", "relative_intensity": 69, "raman_active": true, "kinetic_energy": "O 66%, Al 33%"}, {"frequency_cm-1": 438, "symmetry": "A", "relative_intensity": 2, "raman_active": true, "kinetic_energy": "O 69%, Al 28%", "motion": "stretches Al–O"}, {"frequency_cm-1": 457, "symmetry": "A", "relative_intensity": 29, "raman_active": true, "kinetic_energy": "O 49%, Al 45%"}, {"frequency_cm-1": 465, "symmetry": "A", "relative_intensity": 84, "raman_active": true, "kinetic_energy": "O 60%, Al 36%", "motion": "stretches Al–O"}, {"frequency_cm-1": 477, "symmetry": "A", "relative_intensity": 60, "raman_active": true, "kinetic_energy": "O 69%, Al 25%", "motion": "stretches Al–O"}, {"frequency_cm-1": 510, "symmetry": "A", "relative_intensity": 59, "raman_active": true, "kinetic_energy": "Al 56%, O 42%", "motion": "stretches Al–O"}, {"frequency_cm-1": 522, "symmetry": "A", "relative_intensity": 74, "raman_active": true, "kinetic_energy": "O 89%"}, {"frequency_cm-1": 531, "symmetry": "A", "relative_intensity": 90, "raman_active": true, "kinetic_energy": "O 59%, Al 40%", "motion": "stretches Al–O"}, {"frequency_cm-1": 554, "symmetry": "A", "relative_intensity": 6, "raman_active": true, "kinetic_energy": "O 94%"}, {"frequency_cm-1": 568, "symmetry": "A", "relative_intensity": 12, "raman_active": true, "kinetic_energy": "O 95%"}, {"frequency_cm-1": 576, "symmetry": "A", "relative_intensity": 22, "raman_active": true, "kinetic_energy": "O 94%"}, {"frequency_cm-1": 651, "symmetry": "A", "relative_intensity": 6, "raman_active": true, "kinetic_energy": "O 99%"}, {"frequency_cm-1": 670, "symmetry": "A", "relative_intensity": 4, "raman_active": true, "kinetic_energy": "O 97%", "motion": "stretches Al–O"}, {"frequency_cm-1": 678, "symmetry": "A", "relative_intensity": 5, "raman_active": true, "kinetic_energy": "O 96%", "motion": "stretches Al–O"}, {"frequency_cm-1": 703, "symmetry": "A", "relative_intensity": 0, "raman_active": true, "kinetic_energy": "O 97%", "motion": "stretches Al–O"}]}, "structure": {"cell": {"a": 5.034, "b": 5.062, "c": 5.322, "alpha": 117.78, "beta": 90.49, "gamma": 119.8}, "sites": [["Fe", "1a", 0, 0, 0], ["Al", "1a", 0.2206, 0.4342, 0.6487], ["Al", "1a", 0.7217, 0.4351, 0.1446], ["Sn", "1a", 0.5108, 0.0137, 0.5177], ["O", "1a", 0.0894, 0.529, 0.3589], ["O", "1a", 0.3554, 0.2827, 0.8505], ["O", "1a", 0.4416, 0.2719, 0.3512], ["O", "1a", 0.578, 0.9151, 0.8521], ["O", "1a", 0.8375, 0.9157, 0.3586], ["O", "1a", 0.9405, 0.5031, 0.8501]], "relaxed_in": "r²SCAN+U (U = 2.5 eV on Fe)", "starting_structure": "a calculated one from the Alexandria database"}, "ground_state": {"method": "r²SCAN+U", "program": "dft", "energy_above_hull_meV_per_atom": 80, "magnetic_order": "antiferromagnetic"}, "notes_on_the_results": {"notes": ["The second strongest line, at 531 cm⁻¹, is 90% as strong as the strongest, so a small error could make them change places.", "The Born charges, as means over directions and each element's atoms, are 2.38 for Fe, 3.09 for Al, 4.04 for Sn and −2.10 for O. A line's dipole needn't follow from the mean Born charges, since their principal values run from −2.53 to −1.60 for O."]}, "run_times": {"this_property": ["r²SCAN+U finite-difference Γ-point phonons with their ground state (20 atoms, 96 k-points, spin-polarised): 34 min on 16 vCPUs (Intel Xeon).", "r²SCAN+U single point with Berry-phase polarisation, 61 runs (20 atoms, 108 k-points, spin-polarised): 30 to 76 s each on 16 vCPUs (Intel Xeon), summing to 52 min.", "HSE06 single point (20 atoms, 24 k-points, spin-polarised): 13 min on 16 vCPUs (Intel Xeon).", "HSE06 DFPT permittivity and Born charges with their ground state (20 atoms, 24 k-points, spin-polarised): 45 min on 16 vCPUs (Intel Xeon).", "Together these used 38 vCPU-hours."]}}